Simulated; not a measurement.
{"formula": "CePI", "space_group": "C2/m", "property": "refractive index and optical absorption", "method": {"name": "r²SCAN+rVV10 by independent particles, moved to HSE06's gap, without excitons, local fields, phonons or spin–orbit coupling", "program": "dft", "known_error": "We have no test on magnets, and in our tests on 54 other crystals with direct gaps over 1.2 eV, it missed the refractive index measured below the gap by 3% on average."}, "notes": ["Spin–orbit coupling, which is left out, splits a partly filled f shell, and may change the gap and this spectrum markedly.", "The onsets share the error of HSE06's gap. We have no test on such magnets, and in our tests on 44 magnetic insulators of 3d metals HSE06 missed the measured gap by 0.7 eV on average.", "The remaining notes are on the crystal's structure and ground state.", "r²SCAN leaves the 4f electron of trivalent Ce at the Fermi level, which can make an insulator a metal. A partly filled 4f shell has several states in r²SCAN, and a calculation can end in one that is up to 0.1 eV per atom above the lowest.", "Beside the open 4f shell of trivalent Ce, Eu or Yb, the gap in r²SCAN+rVV10 usually opens at the 4f levels, and was 4 to 8 times too narrow in our tests on five oxides.", "r²SCAN+rVV10 can choose the wrong magnetic order, or give one to a crystal that really has none."], "caution": "Some of these results are doubtful; see the notes after them.", "values": {"refractive_index_at_long_wavelengths": 2.82, "electronic_permittivity": 7.97, "refractive_index_at_589_nm": 3.3, "refractive_index_at_589_nm_by_polarisation": {"perpendicular to the ab plane": 2.61, "at 13° from b": 3.54, "at 13° from a": 3.67}, "birefringence_at_long_wavelengths": 0.312, "birefringence_at_589_nm": 1.06, "abbe_number": null, "onset_of_direct_absorption_at_1_per_μm_eV": 1.26, "onset_above_band_gap_eV": 0.44, "onset_of_direct_absorption_at_10_per_μm_eV": 2.13, "direct_absorption_at_589_nm_per_μm": 8.9, "efficiency_of_an_ideal_solar_cell_0.5_μm_thick_by_direct_absorption_percent": 17.8}, "structure": {"cell": {"a": 8.771, "b": 4.251, "c": 10.664, "beta": 97.55}, "sites": [["Ce", "4i", 0.1295, 0, 0.1549], ["P", "4i", 0.424, 0, 0.0701], ["I", "4i", 0.173, 0, 0.6553]], "relaxed_in": "r²SCAN+rVV10", "starting_structure": "a calculated one from the Alexandria database"}, "ground_state": {"method": "r²SCAN+rVV10", "program": "dft", "energy_above_hull_meV_per_atom": 71, "magnetic_order": "antiferromagnetic", "kind_of_order_is_decided_in_this_method": false}, "notes_on_the_results": {"notes": ["Every transition is moved up by 0.76 eV, which makes the least direct gap 1.24 eV, as in HSE06. The band gap in HSE06 is 0.81 eV, and without phonons nothing is absorbed between the two.", "The transition across r²SCAN+rVV10's least direct gap is weak: its Kane energy 2|p|²/m is 0.02 eV, as a mean over polarisations. No transition at that point up to 3.0 eV higher has a mean Kane energy of 1 eV.", "Some polarisation reaches 1 per μm at 1.24 eV, and at 1.34 eV all of them do, a spread of 0.10 eV. The first polarisation lies nearly perpendicular to the ab plane and the last nearly perpendicular to the ac plane, 90° apart.", "Up to 8 eV, the mean ε₂, smoothed by 0.1 eV, has 5 peaks, of which the lowest in energy and the most prominent are 2.7 at 1.5 eV, 6.1 at 2.3 eV, 9.4 at 5.0 eV and 7.1 at 7.1 eV.", "Light of 589 nm lies above the direct gap, so the index there is the real part of a complex one, which we haven't tested and which can change fast with the wavelength. The mean index doesn't rise from 656 nm to 486, where it is 3.08 and 2.60, so it has no Abbe number.", "Sunlight (AM1.5G) offers 53.7 mA/cm² above the band gap of 0.81 eV, of which a film 500 nm thick on a mirror, with no reflection at its front, absorbs 37.3 by direct transitions. With only the radiative loss of a perfect absorber with that gap, a film's efficiency would be 17.8%. With so indirect a gap a real film also absorbs with a phonon's help, as silicon does, and could be far more efficient. That is as uncertain as the absorption near the edge.", "The shift exceeds the gap that it corrects, so the strength of the absorption near the edge is uncertain. Where that absorption is strong, the index is uncertain too, even at long wavelengths. In a magnet one shift for all transitions is crude, and those within an ion's own shell, which colour many such crystals, are missing. Local fields would lower the index and the absorption most for light polarised perpendicular to its layers. In our tests on four layered semiconductors, that index less the one within the layers was 0.2 to 0.6 too high, so a large birefringence may be half the real one, and a small one many times too small or of the wrong sign. If p, d or f levels of I form a band edge, spin–orbit coupling mixes them, which can brighten a weak or forbidden transition, though not one that parity forbids, and can shrink the spread between polarisations. r²SCAN+rVV10 misplaces the f levels of Ce, so the transitions from or to them are unreliable.", "The remaining notes are on the crystal's structure and ground state.", "The magnetic order is undecided, since the states that were compared may fill their orbitals differently."]}, "run_times": {"this_property": ["HSE06 single point with band energies, 2 runs (12 atoms, 20 k-points, bands at 7 k-points, spin-polarised): 15 to 16 min each on 16 vCPUs (AMD EPYC).", "PBEsol+U single point, with its SCF unconverged, 2 runs (12 atoms, 8 k-points, spin-polarised): 1.8 to 3.0 min each on 4 vCPUs (AMD EPYC).", "PBEsol+U single point, 2 runs (12 atoms, 8 k-points, spin-polarised): 14 s to 8.2 min each on 4 vCPUs (AMD EPYC).", "PBEsol+U search for the lowest filling of the orbitals (12 atoms, 8 k-points, spin-polarised, light settings): 30 s on 4 vCPUs (AMD EPYC).", "r²SCAN+rVV10 single point with independent-particle optics, 2 runs (12 atoms, 112 k-points, spin-polarised): 4.3 min (1 k-point for the optics, 65 empty bands) and 32 min (117 empty bands, k·p interpolation between the k-points) on 16 vCPUs.", "Together these used 19 vCPU-hours."]}}